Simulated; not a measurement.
{"formula": "CuBSe2", "space_group": "I-42d", "property": "point defect", "of": {"defect": "Br on Se's site"}, "method": {"name": "HSE06 supercell at one k-point, with the atoms held where r²SCAN left them after a search in PBEsol, and corrected for its size", "program": "VASP 6.6.1, with our DFT code for the band gap and the permittivities, our DFT code for the step to the valence-band top, and pydefect 0.10.1 for the correction", "known_error": "Twenty donors' levels were 0.13 eV from measured ones on average, but the eight deeper than 0.1 eV were 0.3 off and the worst 1.2. Any check of this hybrid's levels against measurement, here or in the notes, used r²SCAN's step from the supercell's highest filled level to the valence-band top. None was repeated with the hybrid's own step, which is used here. That step is calculated in our DFT code, and is taken to be the same in VASP."}, "notes": ["Charges from +1 to −1 were calculated, in a supercell of 48 atoms whose images lie 9.7 Å apart. There, at one mean-value k-point, away from Γ, VASP relaxed ten defect structures with PBEsol, and then, with r²SCAN, the best at each charge that the defect held. A relaxation stops, often at its first step in the second functional, once it is predicted to gain under 4 meV more in the first or 8 meV in the second, and that gain is counted. One that runs out of steps may have up to 50 meV left. The size correction (after Kumagai and Oba) uses a static permittivity of 9.9.", "Only the nearest neighbours are listed, so longer bonds may be left out.", "The remaining notes are on the crystal's structure and ground state.", "r²SCAN puts Cu's and Ag's filled d levels too high, so such a compound's gap is typically 0.6 to 1.1 eV too narrow, and can close."], "structure": {"cell": {"a": 5.287, "c": 9.67}, "sites": [["Cu", "4a", 0, 0, 0], ["B", "4b", 0, 0, 0.5], ["Se", "8d", 0.2963, 0.25, 0.125]], "relaxed_in": "r²SCAN", "starting_structure": "a calculated one from the Materials Project"}, "values": {"host_band_gap_eV": 2.39, "stable_charges": [1, 0, -1], "transition_levels": [{"charges": "+1/0", "above_valence_band_eV": 1.16, "below_conduction_band_eV": 1.23}, {"charges": "0/-1", "above_valence_band_eV": 1.85, "below_conduction_band_eV": 0.54}]}, "ground_state": {"method": "r²SCAN", "program": "our DFT code", "energy_above_hull_meV_per_atom": 42, "magnetic_order": "none"}, "notes_on_the_results": {"notes": ["VASP then ran HSE06 on three of the defect's structures and on the perfect cell, with the atoms held. Those are the states that were stable in r²SCAN or might become so, and the hybrid hasn't tested any other charge. The valence-band top is the perfect cell's highest level, moved by HSE06's own step from its k-point to the true top, and the gap of 2.4 eV is HSE06's by our DFT code. The step from the perfect cell's highest filled level to the valence-band top is 0.47 eV, by two HSE06 runs in our DFT code on r²SCAN's structures: the perfect supercell at its one k-point, and the crystal's own cell on a k-mesh. Having only one k-point shifts that level, usually downwards through the exact exchange, and counting the step from it cancels that error.", "As the Fermi level rises through the gap, the defect's charge goes from +1 to 0, then −1. (+1/0) lies 1.16 eV above the valence-band top and 1.23 eV below the conduction-band bottom. (0/−1) lies 1.85 eV above the valence-band top and 0.54 eV below the conduction-band bottom.", "Counting from the valence-band top, the study from r²SCAN's energies, in the same gap, has (+1/0) at 1.21 eV; (0/−1) at 1.81 eV.", "At a charge of +1, it has 1 B at 2.05 Å and 2 Cu at 2.49 to 2.58 Å, where Se had 2 B at 2.09 Å and 2 Cu at 2.38 Å, and one B atom has moved 1.0 Å away from the defect's site. At a charge of 0, with one unpaired electron and 59% of the atoms' spin on one B and one Cu, it has 1 B at 2.05 Å and 2 Cu at 2.51 to 2.58 Å, where Se had 2 B at 2.09 Å and 2 Cu at 2.38 Å, and one B atom has moved 1.2 Å away from the defect's site. At a charge of −1, it has 1 B at 2.06 Å and 2 Cu at 2.51 to 2.56 Å, where Se had 2 B at 2.09 Å and 2 Cu at 2.38 Å, and one B atom has moved 1.2 Å away from the defect's site."]}, "run_times": {"this_property": ["Our DFT code, r²SCAN single point (8 atoms, 75 k-points): 4 s on 4 vCPUs (AMD EPYC).", "Our DFT code, HSE06 single point with band energies (8 atoms, 75 k-points, bands at 2 k-points): 17 s on 16 vCPUs (AMD EPYC).", "Our DFT code, r²SCAN single point with band energies (8 atoms, 147 k-points, bands at 4 k-points): 13 s on 4 vCPUs (AMD EPYC).", "Our DFT code, r²SCAN DFPT Γ-point phonons, permittivity and Born charges with their ground state (8 atoms, 5×5×5 k-mesh, 5×5×5 k-mesh for the density and further k-points of its own for the field's response): 31 s on 16 vCPUs (Intel Xeon).", "pydefect, finite-size charge corrections, 11 runs: 2 to 3 s each on 4 vCPUs (Intel Xeon), summing to 23 s.", "Our DFT code, HSE06 single point of the perfect supercell for the step to the valence-band top (48 atoms, 1 k-point): 12 s on 16 vCPUs (Intel Xeon).", "Our DFT code, HSE06 single point with band edges for the step to the valence-band top (8 atoms, 180 k-points): 16 s on 16 vCPUs (Intel Xeon).", "Its runs, timed or not, include those on the perfect crystal, and the semilocal search for the defect's structures."]}}